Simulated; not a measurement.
{"formula": "PdCrO2", "space_group": "R-3m", "property": "relaxed structure and ground state", "method": {"name": "BEEF-vdW", "program": "VASP 6.6.1", "in_general": "The crystal is relaxed with density functional theory in VASP, a plane-wave PAW code, using BEEF-vdW, a nonlocal van der Waals functional that was trained on molecules, solids and surfaces, with spin. DFT starts from a learned potential's guess (PET-MAD or PET-OMat) where that lies near the starting structure, and from the starting structure too where the guess goes far. A few collinear magnetic orders are tried wherever a moment survives, and the relaxation keeps the starting symmetry unless such an order lowers it. All this is at 0 K, for perfectly ordered crystals, without zero-point energy, spin–orbit coupling or a Hubbard U. VASP gives the energies, forces and stresses, and our own optimiser moves the atoms and the cell, with the stress corrected for the finite cutoff.", "caveats": ["The ground state's runs didn't search the filling of the open d or f shell, so a state of lower energy, perhaps with a gap, may have been missed."]}, "structure": {"cell": {"a": 2.967, "c": 18.399}, "sites": [["Pd", "3a", 0, 0, 0], ["Cr", "3b", 0, 0, 0.5], ["O", "6c", 0, 0, 0.1114]], "relaxed_in": "BEEF-vdW", "starting_structure": "a calculated one from the Materials Project", "before_relaxation": {"space_group": "R-3m", "cell": {"a": 2.944, "c": 18.058}, "sites": [["Pd", "3a", 0, 0, 0], ["Cr", "3b", 0, 0, 0.5], ["O", "6c", 0, 0, 0.1113]]}}, "values": {"volume_Å3_per_atom": 11.69, "density_g_per_cm3": 6.76, "formation_energy_eV_per_atom": -1.408, "band_gap_eV": 0.0, "magnetic_order": "antiferromagnetic", "net_spin_moment_μB_per_formula_unit": 0.0, "largest_atomic_spin_moment_μB": 2.33}, "notes_on_the_results": {"notes": ["Relaxed PdCrO₂: space group R-3m, 4 atoms in the primitive cell, 11.69 Å³ per atom, 6.76 g/cm³", "Neighbours: Pd has 2 O at 2.05 Å (180° apart) and 6 Pd at 2.97 Å. Cr has 6 O at 1.99 Å [CrO₆ octahedron, angles 84 to 96°]. O has 3 Cr at 1.99 Å and 1 Pd at 2.05 Å. The shortest Cr–Cr distance is 2.97 Å and Pd–Cr 3.51 Å.", "Formation energy: −1.408 eV per atom, from fcc Pd (space group Fm-3m, ferromagnetic in BEEF-vdW, unlike the real metal), antiferromagnetic bcc Cr (space group Im-3m) and O₂ molecules.", "Magnetism: antiferromagnetic, with no net moment. Spins are opposed in 2/3 of the Cr–Cr pairs at 2.97 Å. The spins form alternating (101) layers, 2.5 Å apart. The moments within atomic spheres, whose radii are about 0.4 of each atom's shortest bond and so grow with it, are Cr ±2.33 μB.", "This is the lowest state found from 11 collinear starts. On the structure relaxed from parallel spins, rougher runs with fewer k-points give the states these energies in meV per Cr, by the share of Cr–Cr pairs that are opposed: 2/3 at 3.00 Å, 1/3 at 5.19 Å and 2/3 at 6.32 Å, −25; this order (2/3 at 3.00 Å, 2/3 at 5.19 Å and 1/3 at 6.32 Å), −23; 2/3 at 3.00 Å, 2/3 at 5.19 Å and 2/3 at 6.32 Å, −19.1; 1/3 at 3.00 Å, 2/3 at 5.19 Å and 1/6 at 6.32 Å, −14.1; parallel, 0. With each relaxed and with the full k-points, this state lies 39 meV per Cr below parallel spins. The order that is lowest in the list ends 0.6 meV per Cr above this one. The list leaves out further states, from −12.9 up.", "This order strains the crystal by up to 1.0%, which is averaged out in the structure above.", "Band gap (BEEF-vdW): none, so it is a metal. Its electrons could fill whole bands, but these overlap the next by at least 1.16 eV. The density of states at the Fermi level, averaged over about 0.1 eV, is 0.16 per eV per atom."]}, "run_times": {"this_calculation": ["VASP, BEEF-vdW single point, 12 runs: from 23 s (4 atoms, 100 k-points, spin-polarised, light settings) to 4.4 min (8 atoms, 560 k-points, spin-polarised) on 16 vCPUs, summing to 14 min.", "VASP, BEEF-vdW single point, 8 runs (16 atoms, spin-polarised): from 2.5 min (98 k-points, light settings) to 25 min (784 k-points) on 32 vCPUs, summing to 67 min.", "The learned potential PET-OMat, finite-difference Hessian to precondition DFT's relaxation, 7 runs: from 8 s (4 atoms) to 12 s (16 atoms) on 4 vCPUs (Intel Xeon), summing to 71 s.", "VASP, BEEF-vdW relaxation, 3 runs (4 atoms, spin-polarised): from 2.8 min (400 k-points, 4 steps) to 8.8 min (3,136 k-points, 3 steps) on 16 vCPUs, summing to 18 min.", "VASP, BEEF-vdW relaxation, 4 runs (16 atoms, spin-polarised): from 11 min (100 k-points, 4 steps) to 56 min (784 k-points, 3 steps) on 32 vCPUs (AMD EPYC), summing to 2.0 h.", "VASP, BEEF-vdW single point with band energies (8 atoms, 560 k-points, bands at 333 k-points, spin-polarised): 9.5 min on 16 vCPUs (AMD EPYC).", "Together these used 111 vCPU-hours."]}}